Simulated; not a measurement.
{"formula": "CsNpV2O8", "space_group": "C2/m", "property": "relaxed structure and formation energy", "method": {"name": "r²SCAN+U (U = 1 eV on Np and 1 eV on V)", "program": "dft", "known_error": "On 18 oxides and halides of Np and Pu in our tests, each left out of the fit of its elements' energies, it missed measured formation enthalpies by 0.04 eV per atom on average, but, partly against estimated enthalpies, it put some halides 0.05 to 0.27 too low."}, "notes": ["DFT took every step of the relaxation. No distortion of lower symmetry was looked for, except any that an order of spins or orbitals brings, so the crystal may be unstable against one.", "The values with spin–orbit coupling rest on a further run, with no atom moved and the spins started along c. All the others leave it out.", "The hull is built from a list of measured and predicted phases of these elements, in the same method. Most of those were relaxed by a learned potential and then loosely by DFT, which in a few left the potential's cell as it was.", "The energies of the metals with a U, and of O₂, F₂ and Cl₂, each have a shift that is fitted to measured formation enthalpies.", "A label such as O1 counts that element's sites, in the structure's order.", "The formation energy is relative to bcc Cs, Np's fitted energy, V's fitted energy and O₂'s fitted energy.", "Our list of phases has no other structure of this formula, so none was compared.", "The moments on neptunium are the spins alone, without the orbital moment, which opposes the spin and is usually as large or larger. The real moments on neptunium, and their order, may be quite different, or they may vanish.", "Neptunium has no stable isotope, so this crystal is radioactive.", "The formation energy isn't corrected for spin–orbit coupling.", "In our tests on NpO₂ and PuO₂, the gap in r²SCAN+U was 0.9 to 1.4 eV too narrow (against the measured gaps in McCleskey et al., J. Appl. Phys. 113, 013515, 2013).", "r²SCAN+U can choose the wrong magnetic order, or give one to a crystal that really has none."], "caution": "Some of these results are doubtful; see the notes after them.", "values": {"formation_energy_eV_per_atom": -2.633, "energy_above_hull_meV_per_atom": 15, "band_gap_eV": 1.24, "gap_is_direct": true, "least_direct_gap_eV": 1.24, "density_g_per_cm3": 4.1, "volume_Å3_per_atom": 20.26, "magnetic_order": "ferromagnetic", "kind_of_order_is_decided_in_this_method": false, "net_moment_μB_per_formula_unit": 2.0, "band_gap_with_spin_orbit_eV": 1.16, "dimensions_of_bonding": 3, "is_polar": false, "nearest_neighbours_Å": {"V–O": 1.61, "Np–O": 2.04, "Cs–O": 3.22}, "neighbours": {"Cs": "10 O (4 at 3.22, 2 at 3.33 and 4 at 3.46 Å) [2 more O at 3.90 Å]", "Np": "6 O (2 at 2.04 and 4 at 2.17 Å) [NpO₆ octahedron]", "V": "4 O (1 at 1.61, 2 at 1.73 and 1 at 1.79 Å) [VO₄ tetrahedron, uneven bonds]", "O1": "1 V at 1.79 Å and 1 Np at 2.04 Å", "O2": "1 V at 1.61 Å and 3 Cs (1 at 3.33 and 2 at 3.46 Å)", "O3": "1 V at 1.73 Å, 1 Np at 2.17 Å and 1 Cs at 3.22 Å"}, "shortest_distances_of_other_pairs_Å": {"Np–V": 3.78}, "lowest_mixture_of_other_formulas": [{"formula": "Cs3V5O14", "space_group": "P31m", "share_of_atoms": 0.458, "formation_energy_eV_per_atom": -2.42, "structure_is_by_analogy": true}, {"formula": "Np2O5", "space_group": "C2/c", "share_of_atoms": 0.292, "formation_energy_eV_per_atom": -3.232, "structure_is_from": "the Materials Project"}, {"formula": "CsV3O8", "space_group": "P2_1/m", "share_of_atoms": 0.25, "formation_energy_eV_per_atom": -2.386, "structure_is_from": "the Materials Project"}], "energy_above_that_mixture_meV_per_atom": 15}, "structure": {"cell": {"a": 9.755, "b": 5.852, "c": 8.526, "beta": 92.45}, "sites": [["Cs", "2a", 0, 0, 0], ["Np", "2c", 0, 0, 0.5], ["V", "4i", 0.3518, 0, 0.7158], ["O", "4i", 0.1913, 0, 0.607], ["O", "4i", 0.3266, 0, 0.9016], ["O", "8j", 0.058, 0.2564, 0.3308]], "relaxed_in": "r²SCAN+U (U = 1 eV on Np and 1 eV on V)", "before_relaxation": {"source": "a calculated one from the Alexandria database", "space_group": "C2/m", "cell": {"a": 9.893, "b": 5.909, "c": 8.681, "beta": 91.93}, "sites": [["Cs", "2a", 0, 0, 0], ["Np", "2c", 0, 0, 0.5], ["V", "4i", 0.3523, 0, 0.7086], ["O", "4i", 0.1961, 0, 0.6001], ["O", "4i", 0.3238, 0, 0.8947], ["O", "8j", 0.0544, 0.2524, 0.3365]]}}, "notes_on_the_results": {"notes": ["Through its 6 O, Np shares corners with 6 V. Through its 4 O, V shares corners with 3 Np. That count leaves out Cs.", "Started from a learned potential's guess instead, DFT relaxes the crystal into another form, which isn't clearly lower.", "The magnetic order is undecided, since the lowest states are too close to rank with confidence.", "Occupations of the f and d shells' natural orbitals, out of 1 for each spin, with U = 1 eV on Np and 1 eV on V: Np, majority 0.99, 0.98, 0.30, 0.21, 0.18, 0.11, 0.10 and minority 0.19, 0.16, 0.15, 0.09, 0.08, 0.05, 0.00; V, majority 0.38, 0.35, 0.33, 0.30, 0.28 and minority 0.38, 0.35, 0.33, 0.28, 0.27. These 5f orbitals are found without spin–orbit coupling, which would mix them, so the real states are combinations of them.", "The electrons with a U may settle in several states, and this is the lowest that a search found in this cell.", "The band gap is direct, at the zone-boundary point k = (0, 0, 0.5). Both edges of the gap belong to the majority spin. The valence bands are as high at Γ, to within 0.01 eV. Here k is in the reciprocal axes of the conventional cell."]}, "run_times": {"relaxation_and_ground_state": ["The learned potential PET-OMat, first guess at the structure, which DFT may not use (12 atoms): 8 s on 4 vCPUs (Intel Xeon).", "r²SCAN+U single point, 21 runs: from 9 s (12 atoms, 24 k-points, light settings) to 2.1 min (24 atoms, 12 k-points, spin-polarised, light settings) on 4 vCPUs, summing to 16 min.", "r²SCAN+U single point, 12 runs (spin-polarised): from 17 s (24 atoms, 18 k-points, light settings) to 6.0 min (48 atoms, 48 k-points) on 16 vCPUs, summing to 13 min.", "r²SCAN+U search for the lowest filling of the orbitals, 4 runs (12 atoms, 16 k-points, spin-polarised, light settings): 18 to 40 s each on 4 vCPUs (Intel Xeon), summing to 1.7 min.", "r²SCAN+U relaxation, unconverged (12 atoms, 75 k-points, spin-polarised, 30 steps): 5.0 min on 16 vCPUs (AMD EPYC).", "r²SCAN+U relaxation, 8 runs (spin-polarised): from 53 s (12 atoms, 48 k-points, 5 steps) to 5.3 min (24 atoms, 24 k-points, 21 steps) on 16 vCPUs, summing to 15 min.", "r²SCAN+U single point with band energies, 2 runs (12 atoms, 192 k-points, spin-polarised): 49 s (bands at 87 k-points) and 66 s (bands at 11 k-points) on 16 vCPUs (Intel Xeon).", "r²SCAN+U single point with band energies (12 atoms, 24 k-points, bands at 14 k-points, spin-polarised): 70 s on 4 vCPUs (Intel Xeon).", "r²SCAN+U+SOC single point with band energies (12 atoms, 24 k-points, bands at 14 k-points): 57 s on 16 vCPUs (Intel Xeon).", "Together these used 11 vCPU-hours."]}}